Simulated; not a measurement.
{"formula": "CaHf2Rh3", "space_group": "P4/mmm", "property": "surface energy and work function", "of": {"face": "(1 0 1)", "termination": "Hf, with Rh at 0.13 Å beneath it as cut"}, "method": {"name": "r²SCAN on a slab", "program": "dft", "known_error": "In our r²SCAN tests, work functions were 0.2 eV too low on average and up to 0.7 (37 faces of 16 crystals), and five elements' mean surface energies within 21% of measurement; compounds' are untested."}, "notes": ["The surface stress is rough: in our test on one face of a metal, it went from 0.8 to 1.9 N/m with the mesh and the thickness.", "The cut breaks 22.5 Hf–Rh (2.69 to 2.85 Å), 11.2 Ca–Rh (3.14 Å), 8.4 Hf–Hf (3.24 to 3.38 Å), 8.4 Rh–Rh (3.24 Å) and 2.8 Ca–Ca (3.24 Å) bonds per nm², for the two new faces together.", "The slab is bare and stoichiometric. A learned potential (PET-OMat) chose its cut and starting positions, from which r²SCAN relaxed it. A reconstruction may have been missed, and no other thickness was tried.", "The values leave out spin–orbit coupling."], "values": {"surface_energy_J_per_m2": 1.95, "work_function_eV": 3.42, "tensile_surface_stress_averaged_over_directions_N_per_m": 0.8, "outer_atoms_move_out_from_slab_middle_A": {"Hf": -0.19}}, "structure": {"cell": {"a": 3.243, "c": 10.481}, "sites": [["Ca", "1a", 0, 0, 0], ["Hf", "2g", 0, 0, 0.3387], ["Rh", "1d", 0.5, 0.5, 0.5], ["Rh", "2h", 0.5, 0.5, 0.2042]], "relaxed_in": "r²SCAN", "starting_structure": "a calculated one from the Open Quantum Materials Database", "slab": {"atoms": 30, "thickness_A": 15.5, "surface_cell": {"a": 3.24, "b": 10.97, "gamma": 90.0}}}, "ground_state": {"method": "r²SCAN", "program": "dft", "energy_above_hull_meV_per_atom": 0, "magnetic_order": "none"}, "notes_on_the_results": {"notes": ["Another cut of this face gives 1.87 J/m²."]}, "run_times": {"this_property": ["The learned potential PET-OMat, first guess at the structure, which DFT may not use (6 atoms): 6 s on 4 vCPUs (AMD EPYC).", "The learned potential PET-OMat, screening and relaxations of candidate slabs, 3 runs (at most 112 atoms): from 48 s (1 face) to 3.0 min (14 faces) on 16 vCPUs, summing to 4.8 min.", "r²SCAN relaxation in a fixed cell, 6 runs (cell with vacuum): from 13 s (12 atoms, 64 k-points, 4 steps) to 5.8 min (60 atoms, 24 k-points, 5 steps) on 16 vCPUs (Intel Xeon), summing to 20 min.", "r²SCAN single point, 3 runs: from 74 s (12 atoms, 144 k-points, cell with vacuum) to 95 s (6 atoms, 1,785 k-points) on 4 vCPUs (Intel Xeon), summing to 4.1 min.", "r²SCAN single point, 8 runs: from 23 s (12 atoms, 1,008 k-points) to 5.0 min (60 atoms, 45 k-points, cell with vacuum) on 16 vCPUs, summing to 17 min.", "Together these used 11 vCPU-hours.", "These runs were for 6 cuts of its faces together."]}}